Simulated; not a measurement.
{"formula": "TiFe2Pt3", "space_group": "Pmmm", "property": "Bader charges", "method": {"name": "r²SCAN, with Bader's analysis of the density", "program": "our DFT code", "known_error": "In our tests on over 100 crystals, our DFT code's and VASP's mean charges of an element differed by 0.01 e in the median, and by about 0.3 e at most, in perchlorates, where our DFT code's match a calculation with all the electrons."}, "notes": ["Sites are numbered by element in the order of the structure's list, and are given only where an element's atoms differ by 0.05 e or more.", "A Bader charge is not an oxidation state: in a salt it's usually smaller, and in an alloy it also counts how the atoms share the space.", "Our own script averages the atoms' charges, and gives any maximum of the density on a bond between two like atoms of a non-metal or metalloid to those atoms.", "Electrons between the atoms, as in an electride, count as an atom's unless the density has a maximum there.", "The values leave out spin–orbit coupling.", "The remaining notes are on the crystal's structure and ground state.", "r²SCAN puts the magnetic metals Cr, Fe and Co too low in energy beside many of their compounds, so one that has been made can seem unstable, most of all where that element is among its competing phases.", "r²SCAN can give a metal moments that are too large, or that the real one lacks, and can choose the wrong order."], "values": {"mean_charges_e": {"Ti": 1.51, "Fe": 0.69, "Pt": -0.96}, "charges_of_unlike_sites_e": {"Pt1": -0.79, "Pt2": -1.05}, "mean_basin_volumes_Å3": {"Ti": 9.2, "Fe": 10.4, "Pt": 18.6}}, "structure": {"cell": {"a": 2.772, "b": 3.773, "c": 8.224}, "sites": [["Ti", "1a", 0, 0, 0], ["Fe", "2q", 0, 0, 0.3442], ["Pt", "1h", 0.5, 0.5, 0.5], ["Pt", "2t", 0.5, 0.5, 0.1704]], "relaxed_in": "r²SCAN", "starting_structure": "a calculated one from the Alexandria database"}, "ground_state": {"method": "r²SCAN", "program": "our DFT code", "energy_above_hull_meV_per_atom": 30, "magnetic_order": "ferrimagnetic"}, "run_times": {"this_property": ["Our DFT code, r²SCAN single point with Bader charges (6 atoms, 990 k-points, spin-polarised): 44 s on 4 vCPUs (AMD EPYC)."]}}